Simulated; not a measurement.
{"defect": "a vacancy of O", "place": "3.7 Å from the electrode's outer plane at interface 1, in the amorphous Al₂O₃", "stack": "amorphous Al₂O₃ between W(110) electrodes", "series": ["A vacancy of O, in a stack of amorphous Al₂O₃ between W(110) electrodes, by its depth"], "model": "The clean cell has 245 atoms and an area of 114 Å², with sides of 10.4 and 11.0 Å. It repeats the electrode and the oxide with no vacuum, so it's a shorted capacitor with two interfaces, whose outer planes of metal are 18.2 Å apart. The electrode is 5 atomic planes of bcc W(110). It has r²SCAN's lattice. The oxide has its exact formula, with no further oxygen for the electrode. So thin a glass lies partly in layers along the electrodes. The learned potential PET-MAD melted the oxide and cooled it over 19 ps to its bulk's density, with springs that kept the electrode whole and the layers from mixing. r²SCAN took the lowest of 3 such stacks, tried 42 local disturbances on it (none of the last round lowered it by over 0.06 eV), and relaxed its atoms and period. It is one model, and a real interface has many structures. A barrier comes from a straight line through the oxide's inner potentials, extended towards the metal, though in a glass they can bend. ", "method": "Plane-wave PAW DFT, with waves that fade out about a cutoff of 510 eV and end at 561, a shifted 2×2×1 k-mesh and 0.2 eV of Gaussian smearing, extrapolated to none. The meta-GGA r²SCAN and the screened hybrid HSE06 each relaxed all the atoms, and the meta-GGA LAK is a single point on r²SCAN's structures. Each functional's last run had a search for lower electronic states, and a free spin unless a note says otherwise. A hybrid gives the oxide the widest gap of these, and is the least suited to the metal. The learned potential PET-MAD relaxed 15 starts at this site. r²SCAN relaxed 3 of the resulting forms and the unrelaxed site, and then the lowest with its ions moved as for a higher and a lower charge. HSE06 began from r²SCAN's lowest, from any near rival of another charge, from the unrelaxed site, and with those moves if a level lay near the Fermi level. Before r²SCAN's lowest form was chosen, another learned potential relaxed 64 distortions of the best so far, which gave no new form to try. The lattice is the clean stack's. Every formation energy includes r²SCAN's step to a 4×4×1 mesh, which is −0.02 eV. The oxide's band edges are its bulk's in the same functional, lined up by the potential at its inner atoms. A glass's lie in the tails of its bands. The cell is neutral, so any charge on the defect comes from the electrodes, whose Fermi level sets it. Every value is for this cell's 8.8 × 10¹³ defects per cm², with no correction to a lone defect. Inside the oxide that density favours smaller charges, lowers a positive defect's levels and raises a negative one's. No value has vibrations or temperature.", "known_errors": "Against 10 measured barriers for electrons, in stacks with stoichiometric interfaces, HSE06 was 1.34 eV off on average (42% of their size), mostly too low. That failed our check, as it did no better between like cases than predicting no change. Against 8 measured barriers for electrons, in stacks with oxidised interfaces, HSE06 was 0.80 eV off on average (25% of their size), mostly too low. That failed our check, as it did no better between like cases than predicting no change. A defect's shift of the barrier had the measured sign in 9 of 9 cases in HSE06, as a median over sites, though 7 of those medians were under 0.1 eV. No formation energy or size of a shift was checked. Where this model's barriers differ from a real gate's, a defect inside the oxide can take another charge there, and its energy differs by about its charge times that. In r²SCAN, doubling the cell's area (at one k-point) lowered the formation energies of charged defects inside the oxide by 0.07 to 0.21 eV in HfO₂ (four cases, averaging 3.5% of their mean size) and by 0.4 to 0.5 eV in SiO₂ (three, 23%). It moved two in amorphous Al₂O₃ by −0.1 and +0.7 eV, the second of which had rebuilt the small cell's glass, and two at an interface by up to 0.06 eV. A harder search, from other random starts, agreed within 0.02 eV in 22 of 23 sampled cases, and lowered one O vacancy in a glass by 1.4 eV (23%). Both used only PET-MAD. Further starts from another learned potential lowered 5 of 50 cases by over 0.1 eV, by a median of 0.4 eV (19%) and up to 4.8, and the method says whether this case had those. No search annealed, so a lower form can still be missed, above all in a glass.", "notes": ["In HSE06, LAK and r²SCAN the program warned that some Bader basins are unstable, as they can be in a metal, so those atoms' charges are less sure."], "conventions": "A formation energy exchanges atoms with O₂ molecules. Edges and peaks count from the Fermi level, and the near atoms' places from the defect, with z rising through the oxide from interface 1 to 2. The barrier runs from the Fermi level to the oxide's conduction edge, and HSE06's is for its own relaxed stack. The bands' shift fades towards a far electrode because the two are shorted. The barrier's shift follows that of the bands back to the nearer interface, and a positive one raises the electrode's effective work function. A peak is one in the density of Kohn–Sham states on the oxide's atoms near the defect, between −5 and +2.8 eV, and isn't a charge transition level. An orbital of both spins that lay wholly on those atoms would count as two states. The energy of moving this site's O atom elsewhere is the vacancy's formation energy plus that of the O in its new place, in a separate cell with r²SCAN's structure, so the two don't interact. A negative scavenging energy means that the electrode's interior would take it.", "the_site_in_the_clean_stack_in_r²SCAN": [{"atom": "O128", "bonds_angstrom": ["Al 1.75", "Al 1.79", "Al 1.85"], "bader_charge": -1.73}], "formation_energy_eV": {"HSE06": 6.23, "LAK": 6.56, "r²SCAN": 6.59}, "scavenging_energies_eV": {"between the electrode's inner atoms": {"HSE06": 6.94, "LAK": 7.29, "r²SCAN": 6.89}}, "shift_of_that_barrier_eV": {"HSE06": 0.21, "LAK": 0.18, "r²SCAN": 0.17}, "agreement_of_the_functionals": {"formation_energy": "the same sign in all, with a spread of 0.36 eV, or 6% of its mean size", "shift_of_the_barrier": "the same sign in all, with a spread of 0.04 eV, or 21% of its mean size"}, "relaxed_structure": {"HSE06": {"bonds_angstrom": {"Al204": {"O168": 1.81, "O147": 1.82, "O223": 1.86, "Al218": 2.65}, "Al218": {"O101": 1.81, "O103": 1.83, "O231": 2.01, "O99": 2.02, "Al204": 2.65}, "Al105": {"O97": 1.8, "O99": 1.84, "O160": 1.85, "W73": 3.12}}, "distances_across_the_vacancy_angstrom": {"Al218–Al105": {"now": 3.18, "clean": 3.02}, "Al204–Al218": {"now": 2.65, "clean": 3.07}, "Al204–Al105": {"now": 3.47, "clean": 3.16}}, "new_bonds_between_host_atoms_angstrom": {"W66–O118": 2.13, "W73–Al105": 3.12, "O99–Al105": 1.84, "Al204–Al218": 2.65}, "broken_bonds_angstrom": {"W79–O99": 3.04, "Al105–O118": 2.43}, "largest_move_of_a_host_atom_angstrom": {"within 5 Å": 0.77, "beyond": 0.18}, "near_atoms_angstrom": {"Al218": [1.5, 0.17, -0.42], "Al204": [-0.28, -1.39, 0.77], "O99": [0.32, 0.77, -1.94], "Al105": [-1.38, 1.13, -1.34], "O147": [-1.97, -1.16, 1.41], "O87": [-1.17, 1.68, 1.9], "O231": [2.49, -0.21, 1.28], "O97": [-1.07, 2.67, -0.46], "O103": [2.31, -1.17, -1.38], "O160": [-2.85, 0.63, -0.35], "O101": [2.52, 1.65, -0.22], "O168": [0.58, -1.91, 2.27], "O223": [-0.14, -3.04, -0.07], "O118": [-1.53, -1.04, -2.42], "Al163": [-2.56, 0.57, 1.7], "Al137": [1.46, -2.74, -1.33], "Al219": [2.21, -1.3, 2.61], "W73": [-2.75, 2.67, -3.69]}}, "r²SCAN": {"bonds_angstrom": {"Al204": {"O168": 1.81, "O147": 1.82, "O223": 1.86, "Al218": 2.69}, "Al218": {"O101": 1.81, "O103": 1.82, "O99": 1.99, "O231": 2.0, "Al204": 2.69}, "Al105": {"O97": 1.83, "O99": 1.86, "O160": 1.86, "O118": 2.18}}, "distances_across_the_vacancy_angstrom": {"Al218–Al105": {"now": 3.07, "clean": 3.0}, "Al204–Al218": {"now": 2.69, "clean": 3.08}, "Al204–Al105": {"now": 3.31, "clean": 3.15}}, "new_bonds_between_host_atoms_angstrom": {"W66–O118": 2.25, "O99–Al105": 1.86, "Al204–Al218": 2.69}, "broken_bonds_angstrom": {"W79–O99": 2.96}, "largest_move_of_a_host_atom_angstrom": {"within 5 Å": 0.67, "beyond": 0.07}}}, "other_minima_without_the_electronic_search": {"r²SCAN": [{"eV_higher": 0.16}]}, "electrons": {"HSE06": {"those_edges_as_the_layer_of_defects_shifts_them_eV": {"valence": -3.94, "conduction": 1.5}, "peaks_that_it_adds_in_that_gap": [{"eV": -1.72, "state": "filled", "states_on_the_near_atoms": 1.6, "mostly_on": ["Al204", "Al218"]}], "bader_electrons_gained_by_the_electrode": -0.04, "bader_charges": {"Al204": 1.27, "Al218": 2.38, "Al105": 2.26}, "their_changes_from_the_clean_stack": {"Al204": -1.3, "Al218": -0.2, "Al105": -0.26}, "spin_on_the_near_atoms_muB": 0.0, "shift_of_the_oxide's_bands_eV_by_distance_from_that_interface": {"4 Å": 0.09, "7 Å": 0.14, "10 Å": 0.11, "12 Å": 0.08, "14 Å": 0.04}}, "LAK": {"those_edges_as_the_layer_of_defects_shifts_them_eV": {"valence": -3.21, "conduction": 1.27}, "peaks_that_it_adds_in_that_gap": [{"eV": -1.63, "state": "filled", "states_on_the_near_atoms": 1.7, "mostly_on": ["Al204", "Al218"]}], "bader_electrons_gained_by_the_electrode": 0.09, "bader_charges": {"Al218": 2.44, "Al105": 2.45}, "their_changes_from_the_clean_stack": {"Al204": -1.38, "Al218": -0.16, "Al105": -0.09}, "spin_on_the_near_atoms_muB": 0.0, "shift_of_the_oxide's_bands_eV_by_distance_from_that_interface": {"4 Å": 0.07, "7 Å": 0.11, "10 Å": 0.09, "12 Å": 0.06, "14 Å": 0.03}}, "r²SCAN": {"those_edges_as_the_layer_of_defects_shifts_them_eV": {"valence": -3.17}, "peaks_that_it_adds_in_that_gap": [{"eV": -1.51, "state": "filled", "states_on_the_near_atoms": 1.6, "mostly_on": ["Al204", "Al218"]}], "bader_electrons_gained_by_the_electrode": 0.08, "bader_charges": {"Al204": 1.25, "Al218": 2.41, "Al105": 2.42}, "their_changes_from_the_clean_stack": {"Al204": -1.32, "Al218": -0.18, "Al105": -0.11}, "spin_on_the_near_atoms_muB": 0.0, "shift_of_the_oxide's_bands_eV_by_distance_from_that_interface": {"4 Å": 0.07, "7 Å": 0.1, "10 Å": 0.08, "12 Å": 0.06, "14 Å": 0.03}}}, "run_times": ["search of the defect's forms with the learned potential PET-MAD, 3 runs (244 to 246 atoms): 237 to 319 s each on 16 vCPUs (AMD EPYC, Intel Xeon).", "relaxation with r²SCAN, 15 runs (245 to 246 atoms): 70 to 764 s each on 16 vCPUs (AMD EPYC, AMD EPYC 9755, Intel Xeon, Intel Xeon 6975P-C, Intel Xeon Platinum 8488C).", "single point with r²SCAN, 5 runs (244 to 246 atoms): 233 to 1,495 s each on 32 vCPUs (AMD EPYC, AMD EPYC 9755, Intel Xeon).", "relaxation with r²SCAN, 6 runs (244 atoms): 227 to 730 s each on 32 vCPUs (AMD EPYC 9755, Intel Xeon).", "relaxations with a learned potential, and not DFT, 3 runs (244 to 246 atoms): 9 to 14 s each on one shared H100.", "single point with r²SCAN, 3 runs (244 to 246 atoms): 13 to 14 s each on one H100.", "single point with HSE06 (245 atoms): 130 s on one H200.", "relaxation with HSE06, 3 runs (244 to 245 atoms): 26 to 58 s each on one H100.", "single point with HSE06, 4 runs (244 to 246 atoms): 126 to 156 s each on one H100.", "single point with LAK (245 atoms): 641 s on 32 vCPUs (AMD EPYC).", "single point with LAK, 3 runs (244 to 246 atoms): 46 to 48 s each on one H100.", "survey of an interstitial's places with the learned potential PET-MAD, 2 runs (246 atoms): 132 to 157 s each on 16 vCPUs (AMD EPYC).", "single point with PBEsol (245 atoms): 184 s on 32 vCPUs (AMD EPYC).", "single point with PBEsol, 2 runs (246 atoms): 23 s each on one H100.", "relaxation with r²SCAN (245 atoms): 15 s on one H100."]}